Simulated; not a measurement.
{"formula": "CsGdMo2O8", "space_group": "P2/c", "property": "band gap and magnetic moments under pressure", "method": {"name": "r²SCAN, from cells of slightly less and more volume with the shape and atoms relaxed, at 0 K", "program": "dft", "known_error": "In our tests of r²SCAN on nine mostly stiff crystals without moments, the gap's dE/d ln V was on average 1.0 eV from the measured one and its dE/dP 7 meV per GPa, though a soft crystal's error per GPa can be many times that, and those tests say nothing of a magnet's slopes."}, "notes": ["The remaining notes are on the crystal's structure and ground state.", "In a wide-gap oxide of Ti, V, Nb, Ta, Mo or W, the gap in r²SCAN is typically 0 to 15% below the measured edge of absorption, by our tests.", "r²SCAN can choose the wrong magnetic order, or give one to a crystal that really has none."], "caution": "Some of these results are doubtful; see the notes after them.", "structure": {"cell": {"a": 9.663, "b": 5.067, "c": 8.094, "beta": 92.84}, "sites": [["Cs", "2e", 0, 0.0563, 0.25], ["Gd", "2f", 0.5, 0.9986, 0.25], ["Mo", "4g", 0.3044, 0.4792, 0.4881], ["O", "4g", 0.1409, 0.3851, 0.9762], ["O", "4g", 0.3134, 0.2656, 0.6625], ["O", "4g", 0.3138, 0.2624, 0.3162], ["O", "4g", 0.4324, 0.2528, 0.9961]], "relaxed_in": "r²SCAN", "starting_structure": "a calculated one from the Materials Project"}, "values": {"gap_slope_with_pressure_meV_per_GPa": -15.1, "gap_slope_with_log_volume_eV": 0.52, "least_direct_gap_slope_with_log_volume_eV": 0.73, "log_moment_slope_with_log_volume": 0.01, "hydrostatic_bulk_modulus_GPa": 34.7}, "ground_state": {"method": "r²SCAN", "program": "dft", "energy_above_hull_meV_per_atom": 0, "band_gap_eV": 3.97, "magnetic_order": "antiferromagnetic", "kind_of_order_is_decided_in_this_method": false}, "notes_on_the_results": {"notes": ["With 2% less and more volume (steps of 0.02 in ln V), and the shape and atoms relaxed, in the same magnetic order, the pressure changes by +0.75 and −0.63 GPa, which is a bulk modulus of 34.7 GPa. Each 1% of volume changes a by 0.58%, b by 0.08% and c by 0.36%, and the angles too.", "The r²SCAN gap changes by −11 meV when squeezed and by +10 meV when stretched, so dE/d ln V is 0.52 eV and dE/dP is −15.1 meV per GPa.", "The least direct gap changes by −17 meV when squeezed and by +12 meV when stretched, so its dE/d ln V is 0.73 eV and its dE/dP is −21.2 meV per GPa.", "The integral of the spin density's size, which is 0.59 μB per atom, changes by −0.01% when squeezed and by +0.01% when stretched, so d ln m/d ln V is 0.01.", "A slope of under 1 eV in the volume is within the method's error, so even its sign is unsure.", "The remaining notes are on the crystal's structure and ground state.", "Learned potentials relaxed some other structures of this formula and put them higher, and DFT didn't calculate them, so one may still be lower.", "The magnetic order is undecided, since the lowest states are too close to rank with confidence."]}, "run_times": {"this_property": ["r²SCAN relaxation in a fixed cell, 9 runs (24 atoms, 96 k-points, spin-polarised): from 60 s (2 steps) to 2.7 min (6 steps) on 16 vCPUs (AMD EPYC), summing to 16 min.", "r²SCAN single point with band energies, 3 runs (24 atoms, 96 k-points, spin-polarised): from 46 s (bands at 33 k-points) to 60 s (bands at 57 k-points) on 16 vCPUs (AMD EPYC), summing to 2.6 min.", "Together these used 4.9 vCPU-hours."]}}